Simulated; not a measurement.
{"fragment": "SiClF2", "formula": "SiClF2", "face": "NiSi₂(111)", "about": "Part of a network of reactions for the thermal atomic layer deposition of NiSi2 on itself. The slab was cut from the crystal at rev-vdW-DF2's lattice (a = 5.437 Å), and is 10.9 Å thick, with its lowest 50% of atoms held and Si outermost. In rev-vdW-DF2 it had the lowest surface energy of 18 endings of 9 low-index faces that aren't polar, each in its smallest cell, at chemical potentials midway between those of the film's equilibria with its two neighbouring solids. In rev-vdW-DF2's tests of this slab with Cl, CO and an adatom, a finer k-mesh than the energies' moved an energy of adsorption by up to 0.02 eV (2.5%), a wider cell (where the site was the same) by 0.009 eV (1.1%), and more held layers by 0.01 eV (1.2%), where the percentages are of those energies' mean size.", "method": "Plane-wave PAW DFT. rev-vdW-DF2 made the structures and vibrations, from starts that learned potentials proposed, and r²SCAN+rVV10, optB88-vdW and RPBE are single points on those structures. optB88-vdW is close kin to rev-vdW-DF2, so their agreement shows little, and RPBE has no dispersion, so it binds large fragments too weakly. A star marks what is adsorbed. Each fragment is alone in its cell on a clean face, where a film that grows is crowded and rough. Energies are electronic, with no zero-point energy unless they say so. The slab is Ni36Si72, with its lowest 54 atoms held, in a cell of 1.15 nm² by 27.5 Å, with a dipole correction. Its k-mesh is 2×2 shifted for structures and 3×3 shifted for energies, which are extrapolated from a Gaussian smearing of 0.2 eV. Each energy had a search for lower electronic states. rev-vdW-DF2's also tested for a magnet, and the other methods have spin only where it found one. Free molecules and solids were relaxed in rev-vdW-DF2 too, in cells and meshes of their own, and each method has one cutoff for them and the slab. Atoms count as bonded within 1.22 times the sum of their covalent radii plus 0.1 Å, and hollows of different stacking aren't told apart. Wavenumbers are with the slab held still, so by the reduced mass the stretch of a bond to one of its atoms is too low, by up to about half where that atom is much the lighter.", "search": "The learned potential PET-MAD relaxed 112 starts, which were made by docking it at random sites. It then tried 64 changes to the lowest. Another learned potential relaxed 144 more starts. DFT relaxed 5 of the proposed structures.", "known_errors": ["Against 9 binding energies of H, O and small molecules on Ru, Rh and Ir, derived from measurements, the mean absolute error was 0.33 eV (29% of the mean size) in rev-vdW-DF2, 0.49 (43%) in r²SCAN+rVV10, 0.33 (29%) in optB88-vdW and 0.29 (25%) in RPBE. In rev-vdW-DF2, all of them were too strong. RPBE's error is mostly that of NH₃ and two alkanes, which it binds too weakly or not at all. In rev-vdW-DF2, 7 differences between them of over 0.2 eV (0.61 on average) were 25% off, and 100% had the right sign. So rev-vdW-DF2 missed our pass mark (0.2 eV and 25%, with differences under 50% off and 85% right in sign). Trends between faces are barely tested. No measured case had a halogen, a precursor or a large ligand, or was on Mo or a compound.", "A random 75 early fragments were searched again, about three times as hard and from another seed. In rev-vdW-DF2 that found a state over 0.1 eV lower (3% of a mean formation energy) in 6 of them, by at most 0.8 eV. The larger ones among them had had about 50 to 65 starts on PET-MAD, where later ones have 112."], "first_starts_that_became_something_else_on_PET-MAD": {"SiClF* + F*": 7, "SiF2* + Cl*": 6}, "formation_energy_eV": {"reaction": "2 HF(g) + SiH4(g) + HCl(g) → SiClF2* + 3.5 H2(g)", "rev-vdW-DF2": -4.01, "r²SCAN+rVV10": -4.31, "optB88-vdW": -4.21, "RPBE": -3.19, "range": "1.12 eV, 28% of their mean size (0.30 eV without RPBE)", "signs": "agree"}, "in_rev-vdW-DF2": {"bonded": "Si to 1 Si", "bonds_to_the_slab_Å": {"Si2–Si(s)": [2.33]}, "own_bonds_Å": {"F1–Si2": 1.6, "Si2–F3": 1.6, "Si2–Cl4": 2.06}, "bader_charge_e": -0.27, "bader_charges_e": {"F1": -0.85, "Si2": 2.18, "F3": -0.85, "Cl4": -0.74}, "work_function_eV": {"clean": 4.74, "with_it": 5.15}, "largest_move_of_a_slab_atom_Å": 0.04, "wavenumbers_cm-1": "26 29 30 102 147 155 223 271 379 538 820 886", "structure_Å": "F1 0.00 0.00 2.88; Si2 1.31 0.72 2.30; F3 1.28 2.22 2.88; Cl4 2.94 -0.22 3.12; Si(s) 1.34 0.71 -0.03"}, "run_times": ["a search for a fragment's poses with the learned potential PET-MAD (112 atoms): 872 s on 16 vCPUs (AMD EPYC).", "relaxations with a learned potential, and not DFT (112 atoms): 18 s on one shared H100.", "rev-vdW-DF2 relaxation of a slab, 6 runs (108 to 112 atoms): 33 to 596 s each on 16 vCPUs (AMD EPYC, Intel Xeon).", "rev-vdW-DF2 single point on a slab, with a search for lower electronic states, 3 runs (108 to 112 atoms): 26 to 657 s each on 16 vCPUs (AMD EPYC, Intel Xeon).", "r²SCAN+rVV10 single point on a slab, with a search for lower electronic states, 2 runs (108 to 112 atoms): 128 to 241 s each on 16 vCPUs (AMD EPYC, Intel Xeon).", "optB88-vdW single point on a slab, with a search for lower electronic states, 2 runs (108 to 112 atoms): 47 to 50 s each on 16 vCPUs (AMD EPYC).", "RPBE single point on a slab, with a search for lower electronic states, 2 runs (108 to 112 atoms): 45 to 56 s each on 16 vCPUs (AMD EPYC).", "rev-vdW-DF2 force constants of an adsorbate by finite differences in the DFT code (112 atoms): 1,200 s on 16 vCPUs (Intel Xeon)."]}